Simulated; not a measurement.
{"formula": "YMg3Au4", "space_group": "P4/mmm", "property": "Mössbauer parameters", "of": {"nucleus": "197Au"}, "method": {"name": "r²SCAN", "program": "dft", "known_error": "Those of linear gold(I) were 11 to 38% too small, and those of square-planar gold(III) up to 1.9 mm/s off, most of all where the measured one is near zero."}, "notes": ["Spin–orbit coupling is left out, which can move the gradients at and beside Au. In our tests it moved some heavy elements' by next to nothing, and Bi's in Bi₂Se₃ by over half.", "Where the asymmetry is near 1, the signs and Vzz's axis say little.", "The line was fitted to shifts from −1.47 to +2.45 mm/s, so one outside that range may be further off."], "structure": {"cell": {"a": 4.731, "c": 6.835}, "sites": [["Y", "1a", 0, 0, 0], ["Mg", "1b", 0, 0, 0.5], ["Mg", "1c", 0.5, 0.5, 0], ["Mg", "1d", 0.5, 0.5, 0.5], ["Au", "4i", 0, 0.5, 0.2682]], "relaxed_in": "r²SCAN", "starting_structure": "a calculated one from the Alexandria database"}, "values": {"sites": {"Au": {"isomer_shift_mm_per_s": null, "quadrupole_splitting_mm_per_s": 0.34, "Vzz_1e21_V_per_m2": 2.81, "asymmetry": 0.98}}}, "ground_state": {"method": "r²SCAN", "program": "dft", "energy_above_hull_meV_per_atom": 35, "magnetic_order": "none"}, "notes_on_the_results": {"notes": ["The parameters are for atoms at rest. Velocities are for the γ ray of 77.3 keV. The splitting has the sign of eQVzz, for the ground level's tabulated quadrupole moment Q of +547 mb (Stone, IAEA, INDC(NDS)-0833, 2021).", "At Au the isomer shift comes out as +5.13 mm/s.", "At Au the asymmetry is so near 1 that the quadrupole splitting and Vzz have no sign.", "By Löwdin's projections in the DFT code, Au's d orbitals hold 9.76 electrons, and dxy + dx²−y² − (dxz + dyz)/2 − dz² is +0.02, with z along the axis of Vzz. These counts move charge from anions to cations, so they compare only between sites with like neighbours, and to about 0.03 electron. A positive imbalance makes Vzz more positive, but uneven p orbitals, which aren't counted, often outweigh it.", "The isomer shift is against a source in Pt, from the density at the nucleus by a straight line that is fitted to the measured shifts of 12 sites. It misses those by nearly a fifth of their range, so the shift isn't given as a value."]}, "run_times": {"this_property": ["r²SCAN single point with electric field gradients (8 atoms, 2,592 k-points): 69 s on 4 vCPUs (Intel Xeon).", "r²SCAN single point with electric field gradients on a coarser k-mesh as a check (8 atoms, 1,210 k-points): 85 s on 4 vCPUs (Intel Xeon).", "r²SCAN single point (8 atoms, 576 k-points): 23 s on 4 vCPUs (AMD EPYC).", "Together these used 12 vCPU-minutes."]}}